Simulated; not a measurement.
{"formula": "Ca5N2Se2", "space_group": "C2/m", "property": "spin–orbit splittings at the band edges", "method": {"name": "r²SCAN with spin–orbit coupling", "program": "dft", "known_error": "In our tests on 11 semiconductors with no atom heavier than tellurium, r²SCAN's split-off energies were typically 5% under the measured ones (in Carrier and Wei, arXiv:cond-mat/0403409), while its gaps are usually too narrow, and its spin splittings have had only one test against measurement (Sakano et al., arXiv:1205.3005)."}, "notes": ["The bands, and so the gap, were made self-consistent with spin–orbit coupling, with no atom moved.", "The crystal has an inversion, which with time reversal keeps every level twofold, so no band's spins are split.", "The remaining notes are on the crystal's structure and ground state.", "The gap in r²SCAN is typically 20 to 30% too narrow, by our tests."], "structure": {"cell": {"a": 13.306, "b": 4.734, "c": 7.576, "beta": 124.6}, "sites": [["Ca", "2a", 0, 0, 0], ["Ca", "4i", 0.1165, 0, 0.7258], ["Ca", "4i", 0.3483, 0, 0.6105], ["N", "4i", 0.115, 0, 0.4176], ["Se", "4i", 0.3763, 0, 0.0384]], "relaxed_in": "r²SCAN", "starting_structure": "a calculated one from the Alexandria database"}, "values": {"r²SCAN_gap_without_the_coupling_eV": 1.68, "r²SCAN_gap_with_the_coupling_eV": 1.67, "valence_top_at": "Γ", "conduction_bottom_at": "Γ", "valence_spin_splitting_meV": 0, "valence_spin_splitting_coefficient_α_eV_Å": 0, "conduction_spin_splitting_meV": 0, "conduction_spin_splitting_coefficient_α_eV_Å": 0}, "ground_state": {"method": "r²SCAN", "program": "dft", "energy_above_hull_meV_per_atom": 102, "magnetic_order": "none"}, "notes_on_the_results": {"notes": ["Without the coupling, neither edge is a threefold level that lies clear of the other bands, so no split-off energy is given."]}, "run_times": {"this_property": ["r²SCAN+SOC single point with band energies (9 atoms, 45 k-points, with a search for the band edges over many further k-points): 20 s on 16 vCPUs (Intel Xeon)."]}}